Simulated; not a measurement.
{"formula": "K2MgTe2", "space_group": "Ibam", "property": "effective masses", "method": {"name": "r²SCAN+rVV10 without spin–orbit coupling or phonons, as the bare bands' conductivity masses, averaged over each edge's carriers at 300 K", "program": "The DFT code and BoltzTraP2 26.3.1", "known_error": "In our tests against HSE06 with spin–orbit coupling, r²SCAN's mean masses were 8% off for the electrons of 12 semiconductors and 13% off for the holes of nine, which were mostly too light."}, "notes": ["A carrier's mass is the harmonic mean over directions.", "The distance to the next band is the least at one k-point, among the states within 0.1 eV of the edge.", "Spin–orbit coupling on its heavy atoms can change the masses markedly.", "Coordinates of k are in the reciprocal axes of the conventional cell.", "The remaining notes are on the crystal's structure and ground state.", "The gap in r²SCAN+rVV10 is typically 20 to 30% too narrow, by our tests."], "caution": "Some of these results are doubtful; see the notes after them.", "values": {"electron_mass_mₑ": 0.26, "electron_masses_by_direction_mₑ": {"along c": 0.25, "along a": 0.25, "along b": 0.28}, "electron_density_of_states_mass_mₑ": 0.26, "effective_density_of_conduction_states_at_300_K_per_cm3": 3.2e+18, "conduction_bottom_at": "Γ", "distance_to_the_next_conduction_band_eV": 0.72, "hole_mass_mₑ": 2.4, "hole_masses_by_direction_mₑ": {"along c": 1.1, "along b": 4.2, "along a": 11}, "hole_density_of_states_mass_mₑ": 4.2, "effective_density_of_valence_states_at_300_K_per_cm3": 2.2e+20, "valence_top_at": "near k = (0.24, 1, 0)", "distance_to_the_next_valence_band_eV": 0.12}, "structure": {"cell": {"a": 7.507, "b": 14.108, "c": 6.974}, "sites": [["K", "8j", 0.1703, 0.3563, 0], ["Mg", "4a", 0, 0, 0.25], ["Te", "8j", 0.2052, 0.1099, 0]], "relaxed_in": "r²SCAN+rVV10", "starting_structure": "a calculated one, made by putting other elements into a structure from the Materials Project or the Crystallography Open Database and relaxing it with the learned potential PET-OMat"}, "ground_state": {"method": "r²SCAN+rVV10", "program": "dft", "energy_above_hull_meV_per_atom": 0, "magnetic_order": "none"}, "notes_on_the_results": {"notes": ["With spin–orbit coupling the valence top is at Γ, so the holes' masses may differ from these."]}, "run_times": {"this_property": ["r²SCAN+rVV10 single point with band energies, 2 runs (10 atoms, 32 k-points): 14 s (bands at 1 k-point) and 31 s (bands at 32 k-points) on 4 vCPUs (Intel Xeon).", "r²SCAN+rVV10 single point with band energies, 5 runs (10 atoms, 32 k-points): from 9 s (bands at 256 k-points) to 33 s (bands at 320 k-points) on 16 vCPUs, summing to 79 s.", "BoltzTraP2, band interpolation and Boltzmann transport (10 atoms, 5 bands, 515 irreducible k-points): 12 s on 4 vCPUs (Intel Xeon).", "Together these used 25 vCPU-minutes."]}}